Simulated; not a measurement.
{"formula": "SrGaPaO5", "space_group": "C2/c", "property": "spin–orbit splittings at the band edges", "method": {"name": "r²SCAN with spin–orbit coupling", "program": "dft", "known_error": "In our tests on 11 semiconductors with no atom heavier than tellurium, r²SCAN's split-off energies were typically 5% under the measured ones (in Carrier and Wei, arXiv:cond-mat/0403409), while its gaps are usually too narrow, and its spin splittings have had only one test against measurement (Sakano et al., arXiv:1205.3005)."}, "notes": ["The bands, and so the gap, were made self-consistent with spin–orbit coupling, with no atom moved.", "The crystal has an inversion, which with time reversal keeps every level twofold, so no band's spins are split.", "Coordinates of k are in the reciprocal axes of the conventional cell.", "The remaining notes are on the crystal's structure and ground state.", "Few compounds of Pa have been made, so a missing competing phase is likelier than usual.", "Where empty 5f levels set the gap, that in r²SCAN can be far narrower than a hybrid functional's, and we haven't tested it against measurement.", "With spin–orbit coupling a gap in r²SCAN is usually too narrow, so it needn't be nearer the real one than the gap without."], "structure": {"cell": {"a": 7.122, "b": 9.669, "c": 7.896, "beta": 112.83}, "sites": [["Sr", "4e", 0, 0.3381, 0.25], ["Ga", "4e", 0, 0.6826, 0.25], ["Pa", "4a", 0, 0, 0], ["O", "4e", 0, 0.0855, 0.25], ["O", "8f", 0.1086, 0.2056, 0.6203], ["O", "8f", 0.1828, 0.4401, 0.9115]], "relaxed_in": "r²SCAN", "starting_structure": "a calculated one from the Alexandria database"}, "values": {"r²SCAN_gap_without_the_coupling_eV": 3.77, "r²SCAN_gap_with_the_coupling_eV": 3.5, "valence_top_at": "zone-boundary point k = (0, 1, 0)", "conduction_bottom_at": "zone-boundary point k = (0.5, 0.5, 0)", "valence_spin_splitting_meV": 0, "valence_spin_splitting_coefficient_α_eV_Å": 0, "conduction_spin_splitting_meV": 0, "conduction_spin_splitting_coefficient_α_eV_Å": 0}, "ground_state": {"method": "r²SCAN", "program": "dft", "energy_above_hull_meV_per_atom": 70, "magnetic_order": "none"}, "notes_on_the_results": {"notes": ["Without the coupling, the valence edge at the zone-boundary point k = (0, 1, 0) has three levels within 495 meV. With it, the second pair of levels there lies 311 meV lower than the first, and the third 643 meV lower. The closest fit to one threefold level has a split-off energy of 359 meV. That doesn't count as a value, since levels so far apart may be unrelated, and fit by chance.", "Without the coupling, the conduction edge isn't a threefold level that lies clear of the other bands, so it gets no split-off energy."]}, "run_times": {"this_property": ["r²SCAN+SOC single point with band energies (16 atoms, 45 k-points, with a search for the band edges over many further k-points): 32 s on 16 vCPUs (Intel Xeon)."]}}